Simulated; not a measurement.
{"formula": "Cu2UO2(AsO4)2", "space_group": "C2/m", "property": "magnetic ground state among collinear orders", "method": {"name": "r²SCAN+U (U = 3 eV on Cu)", "program": "dft", "known_error": "It can choose the wrong order, or give one to a crystal that really has none, and on three antiferromagnets of divalent Cu in our tests, r²SCAN with a U made the strongest coupling 1.3 to 1.9 times the measured one."}, "notes": ["The moments are spins alone, and a site's is that within a sphere whose radius is about 0.4 of its atom's shortest bond.", "The values with spin–orbit coupling rest on a further run, with no atom moved and the spins started along c. All the others leave it out.", "In our tests on ten oxides and oxychlorides of divalent Cu, the gap in r²SCAN with a U missed measured ones by 0.4 eV on average, and was from 1.0 too narrow to 0.4 too wide.", "With spin–orbit coupling a gap in r²SCAN+U is usually too narrow, so it needn't be nearer the real one than the gap without."], "caution": "Some of these results are doubtful; see the notes after them.", "structure": {"cell": {"a": 14.676, "b": 5.85, "c": 5.248, "beta": 110.4}, "sites": [["Cu", "4e", 0.25, 0.25, 0], ["U", "2c", 0, 0, 0.5], ["As", "4i", 0.3544, 0, 0.5973], ["O", "4i", 0.1008, 0, 0.8212], ["O", "4i", 0.2745, 0, 0.2686], ["O", "4i", 0.2862, 0, 0.8017], ["O", "8j", 0.0771, 0.2664, 0.3422]], "relaxed_in": "r²SCAN+U (U = 3 eV on Cu)", "starting_structure": "a guess, made by putting other elements into another crystal's structure, and relaxing or resizing it with learned potentials"}, "values": {"magnetic_order": "antiferromagnetic", "kind_of_order_is_decided_in_this_method": true, "net_moment_μB_per_formula_unit": 0.0, "site_moments_μB": {"Cu": [0.74, -0.74]}, "with_spin_orbit": {"sizes_of_spin_moments_μB": {"Cu": 0.74}}, "without_it_on_the_same_k_points": {"sizes_of_spin_moments_μB": {"Cu": 0.74}}, "list_of_orders": [{"order": "the ground state's order (spins opposed in all of the Cu–Cu pairs at 2.92 Å, all at 5.25 Å, none at 7.35 Å and all at 7.37 Å)", "energy_meV_per_magnetic_atom": -14.5}, {"order": "spins opposed in all of the Cu–Cu pairs at 2.92 Å, all at 5.25 Å, all at 7.35 Å and none at 7.37 Å", "energy_meV_per_magnetic_atom": -14.5}, {"order": "spins opposed in half of the Cu–Cu pairs at 2.92 Å, all at 5.25 Å, half at 7.35 Å and half at 7.37 Å", "energy_meV_per_magnetic_atom": -11.6}, {"order": "spins opposed in all of the Cu–Cu pairs at 2.92 Å, none at 5.25 Å, all at 7.35 Å and all at 7.37 Å", "energy_meV_per_magnetic_atom": -8.1}, {"order": "parallel spins", "energy_meV_per_magnetic_atom": 0}]}, "ground_state": {"method": "r²SCAN+U", "program": "dft", "energy_above_hull_meV_per_atom": 0}, "notes_on_the_results": {"notes": ["By their coarse meshes of k-points, the list's energies can be several meV off.", "Spins are opposed in all of the Cu–Cu pairs at 2.92 Å.", "This is the lowest state found from 11 collinear starts. The list's distances and energies, per Cu, are from rougher runs with fewer k-points, on the structure relaxed from parallel spins. With the two compared states relaxed and with the full k-points, this state lies 15.1 meV per Cu below parallel spins. The list leaves out further states, from −8.1 up.", "The electrons with a U may settle in several states, and this is the lowest that a search found in this cell.", "The ground state's band edges weren't searched for again with spin–orbit coupling, so its gap with that may be too wide."]}}